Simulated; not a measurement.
{"formula": "ZnGeN2", "space_group": "I-42d", "property": "surface energy and band edges", "of": {"face": "(1 0 1)", "termination": "half a plane of N, with Zn at 0.50 Å beneath it as cut"}, "method": {"name": "r²SCAN on a slab, with HSE06 for the band edges that are marked so", "program": "dft", "known_error": "In our tests on ten faces, ionisation energies were on average 0.4 eV off in HSE06 and 0.8 in r²SCAN, and up to 1.1 and 1.7 too low (MgO), and seven faces' affinities 0.3 and 0.4 eV off on average, and up to 0.9 and 1.2; the surface energy is untested."}, "notes": ["The band edges given are the crystal's own.", "Broken Ge–N bonds may be left dangling, and a face that rebonds can have a far lower energy and other band edges.", "The surface stress is rough: in our test on one face of a metal, it went from 0.8 to 1.9 N/m with the mesh and the thickness.", "The cut leaves half of one plane on each side, and a face that ends in a whole plane can have very different values.", "The cut breaks 13.4 Zn–N (2.03 Å) and 4.5 Ge–N (1.86 Å) bonds per nm², for the two new faces together.", "The slab is bare and stoichiometric. A learned potential (PET-OMat) chose its cut and starting positions, from which r²SCAN relaxed it, with its middle held. A reconstruction may have been missed.", "The remaining notes are on the crystal's structure and ground state.", "The gap in r²SCAN is typically 20 to 30% too narrow, by our tests."], "caution": "Some of these results are doubtful; see the notes after them.", "structure": {"cell": {"a": 4.552, "c": 8.742}, "sites": [["Zn", "4a", 0, 0, 0], ["Ge", "4b", 0, 0, 0.5], ["N", "8d", 0.2823, 0.25, 0.125]], "relaxed_in": "r²SCAN", "starting_structure": "a calculated one from the Alexandria database", "slab": {"atoms": 80, "thickness_A": 20.2, "surface_cell": {"a": 4.55, "b": 9.86, "gamma": 90.0}}}, "values": {"surface_energy_J_per_m2": 2.77, "ionisation_energy_eV": 6.26, "electron_affinity_eV": 4.21, "ionisation_energy_hse06_eV": 6.58, "electron_affinity_hse06_eV": 3.57, "work_function_eV": 5.72, "gap_at_face_eV": 0.0, "tensile_surface_stress_averaged_over_directions_N_per_m": 1.0, "outer_atoms_move_out_from_slab_middle_A": {"N": -0.08}}, "ground_state": {"method": "r²SCAN", "program": "dft", "energy_above_hull_meV_per_atom": 6, "magnetic_order": "none"}, "notes_on_the_results": {"notes": ["The face has states of its own at the Fermi level. Moments or a larger reconstruction could open a gap and lower the energy.", "HSE06 was run on a mesh that is coarse for a slab with no gap, so its band edges are less sure.", "Another cut of this face, which the learned potential puts about as low or lower, wasn't calculated to the end or failed a check.", "The remaining notes are on the crystal's structure and ground state.", "The crystal lies 6 meV per atom above another structure of this formula, a measured one (COD 1528213) in space group Pna2_1."]}, "run_times": {"this_property": ["The learned potential PET-OMat, first guess at the structure, which DFT may not use (8 atoms): 8 s on 4 vCPUs (Intel Xeon).", "The learned potential PET-OMat, screening and relaxations of candidate slabs, 4 runs (at most 128 atoms): from 43 s (1 face) to 7.2 min (13 faces) on 16 vCPUs, summing to 11 min.", "r²SCAN relaxation in a fixed cell, 5 runs (cell with vacuum): from 10 s (32 atoms, 9 k-points, 4 steps) to 97 s (80 atoms, 32 k-points, 4 steps) on 16 vCPUs (AMD EPYC), summing to 3.4 min.", "r²SCAN single point, 10 runs: from 8 s (8 atoms, 128 k-points) to 1.8 min (8 atoms, 2,340 k-points) on 4 vCPUs (AMD EPYC), summing to 6.1 min.", "r²SCAN single point, 13 runs: from 20 s (40 atoms, 25 k-points, cell with vacuum) to 4.1 min (80 atoms, 72 k-points, cell with vacuum) on 16 vCPUs (AMD EPYC), summing to 15 min.", "r²SCAN single point with band energies, 2 runs (cell with vacuum): 56 s (48 atoms, 16 k-points, bands at 38 k-points) and 3.0 min (80 atoms, 72 k-points, bands at 18 k-points) on 16 vCPUs (AMD EPYC).", "r²SCAN single point with band energies, 2 runs (8 atoms, bands at 1 k-point): 5 s (75 k-points) and 6 s (5×5×5 k-mesh) on 4 vCPUs (AMD EPYC).", "HSE06 single point (8 atoms, 5×5×5 k-mesh): 7 s on 16 vCPUs (AMD EPYC).", "HSE06 single point, 2 runs (cell with vacuum): 39 s (32 atoms, 9 k-points) and 3.1 min (48 atoms, 15 k-points) on 16 vCPUs (AMD EPYC).", "Together these used 10 vCPU-hours.", "These runs were for 6 cuts of its faces together."]}}